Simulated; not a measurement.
{"formula": "Ba2CuSn3", "space_group": "Fmmm", "property": "relaxed structure and formation energy", "method": {"name": "r²SCAN", "program": "dft", "known_error": "On alloys and other crystals with few anions or none in our tests, it missed measured formation enthalpies by 0.05 eV per atom and volumes by 1.5% on average. Its competing phases and elements may have used any of our builds. Put on one zero, their energies agreed within 0.13 meV per atom in nine of ten, but about one magnetic run in fifty ended in another state."}, "notes": ["A learned potential took the relaxation's first steps, and DFT finished it. No distortion of lower symmetry was looked for, except any that an order of spins or orbitals brings, so the crystal may be unstable against one.", "The values with spin–orbit coupling rest on a further run, with no atom moved. All the others leave it out.", "The hull is built from a list of measured and predicted phases of these elements, in the same method. Most of those were relaxed by a learned potential and then loosely by DFT, which in a few left the potential's cell as it was.", "In our tests the cohesive energies of 22 transition metals missed by 0.4 eV per atom on average, and a compound carries its elements' errors in proportion.", "The states at the Fermi level are averaged over about 0.1 eV.", "A label such as Ba1 counts that element's sites, in the structure's order.", "The formation energy is relative to bcc Ba, fcc Cu and grey Sn.", "Our list of phases has no other structure of this formula, so none was compared.", "r²SCAN puts grey tin, the reference for Sn, about 0.1 eV per atom too far below white tin, the metal (against the real difference in Mehl et al., arXiv:2010.07168). So a metal's formation energy can be about 0.1 eV too high for each Sn atom, as our fit to measured intermetallics also finds, with a wide scatter. That changes its energy above the hull only where elemental Sn is a competing phase."], "structure": {"cell": {"a": 9.389, "b": 10.295, "c": 16.288}, "sites": [["Ba", "8f", 0.25, 0.25, 0.25], ["Ba", "8h", 0, 0.2395, 0], ["Cu", "8i", 0, 0, 0.3321], ["Sn", "8i", 0, 0, 0.1746], ["Sn", "16n", 0.2336, 0, 0.4126]], "relaxed_in": "r²SCAN", "before_relaxation": {"source": "a calculated one from the Alexandria database", "space_group": "Fmmm", "cell": {"a": 9.479, "b": 10.294, "c": 16.467}, "sites": [["Ba", "8f", 0.25, 0.25, 0.25], ["Ba", "8h", 0, 0.2392, 0], ["Cu", "8i", 0, 0, 0.3316], ["Sn", "8i", 0, 0, 0.1743], ["Sn", "16n", 0.2335, 0, 0.4126]]}}, "values": {"formation_energy_eV_per_atom": -0.626, "energy_above_hull_meV_per_atom": 4, "cohesive_energy_eV_per_atom": 3.58, "band_gap_eV": 0.0, "states_at_fermi_level_per_eV_per_atom": 0.2, "unenhanced_sommerfeld_coefficient_mJ_per_K2_per_mol_of_atoms": 0.46, "density_g_per_cm3": 5.86, "volume_Å3_per_atom": 32.8, "magnetic_order": "none", "formation_energy_with_spin_orbit_eV_per_atom": -0.629, "band_gap_with_spin_orbit_eV": 0.0, "states_at_fermi_level_with_spin_orbit_per_eV_per_atom": 0.2, "dimensions_of_bonding": 3, "is_polar": false, "nearest_neighbours_Å": {"Cu–Sn": 2.56, "Ba–Sn": 3.69}, "neighbours": {"Ba1": "8 Sn (4 at 3.69 and 4 at 3.70 Å) and 4 Cu at 3.73 Å", "Ba2": "10 Sn (4 at 3.75, 2 at 3.76 and 4 at 3.79 Å) and 2 Cu at 3.83 Å", "Cu": "3 Sn at 2.56 Å and 6 Ba (4 at 3.73 and 2 at 3.83 Å)", "Sn1": "1 Cu at 2.56 Å, 2 Sn at 2.88 Å and 6 Ba (4 at 3.69 and 2 at 3.76 Å)", "Sn2": "1 Cu at 2.56 Å, 2 Sn at 2.85 and 2.88 Å and 6 Ba (2 at 3.70, 2 at 3.75 and 2 at 3.79 Å)"}, "lowest_mixture_of_other_formulas": [{"formula": "BaSn2", "space_group": "P-3m1", "share_of_atoms": 0.5, "formation_energy_eV_per_atom": -0.696, "structure_is_from": "the Materials Project"}, {"formula": "BaSn", "space_group": "Cmcm", "share_of_atoms": 0.333, "formation_energy_eV_per_atom": -0.846, "structure_is_from": "the Materials Project"}, {"formula": "Cu", "share_of_atoms": 0.167}], "energy_above_that_mixture_meV_per_atom": 4}, "notes_on_the_results": {"notes": ["The relaxed crystal is itself among the listed phases, one from Alexandria.", "No moments survive from a start with parallel spins.", "It has no gap, as the valence and conduction bands overlap, by at least 0.54 eV.", "With spin–orbit coupling it has no gap, as the valence and conduction bands overlap by at least 0.48 eV. Without it there is none, as they overlap by at least 0.54 eV. The two overlaps come from different k-points, so a change in them needn't all be the coupling's."]}, "run_times": {"relaxation_and_ground_state": ["The learned potential PET-MAD, first guess at the structure, which DFT may not use (12 atoms): 11 s on 4 vCPUs (Intel Xeon).", "r²SCAN single point, 4 runs (12 atoms): from 13 s (32 k-points, spin-polarised) to 26 s (243 k-points) on 4 vCPUs, summing to 72 s.", "r²SCAN relaxation (12 atoms, 128 k-points, 5 steps): 29 s on 4 vCPUs (AMD EPYC 9R45).", "r²SCAN single point with band energies, 4 runs (12 atoms, 128 k-points): from 16 s (bands at 15 k-points) to 70 s (bands at 345 k-points) on 4 vCPUs, summing to 3.0 min.", "r²SCAN single point with density of states (12 atoms, 45 k-points, 360-point k-mesh for the density of states): 8 s on 16 vCPUs (AMD EPYC).", "r²SCAN+SOC single point with density of states (12 atoms, 45 k-points, 360-point k-mesh for the density of states): 39 s on 16 vCPUs (AMD EPYC).", "r²SCAN+SOC single point with band energies (12 atoms, 45 k-points, bands at 10 k-points): 28 s on 4 vCPUs (AMD EPYC).", "Together these used 34 vCPU-minutes."]}}